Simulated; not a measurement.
{"formula": "Ba3Sr2Al5Sn", "space_group": "P-6m2", "property": "electric field gradients and quadrupole couplings", "method": {"name": "r²SCAN", "program": "dft", "known_error": "In our tests on 74 crystals, 83 quadrupole couplings of various elements lay typically 10% from the measured ones, and within 25% four times in five, though small ones can be far off."}, "notes": ["The gradients are for atoms at rest. Vzz is the tensor's principal value of largest size. A coupling is the size of eQVzz/h, for the isotope's tabulated quadrupole moment Q (Stone, IAEA, INDC(NDS)-0833, 2021). A site's number counts its element's sites in the structure's order.", "Spin–orbit coupling is left out, which can move the gradients at and beside Sn. In our tests it moved some heavy elements' by next to nothing, and Bi's in Bi₂Se₃ by over half."], "caution": "Some of these results are doubtful; see the notes after them.", "structure": {"cell": {"a": 5.971, "c": 11.099}, "sites": [["Ba", "1a", 0, 0, 0], ["Ba", "2h", "1/3", "2/3", 0.199], ["Sr", "2i", "2/3", "1/3", 0.3305], ["Al", "2g", 0, 0, 0.3205], ["Al", "3k", 0.1764, 0.8236, 0.5], ["Sn", "1e", "2/3", "1/3", 0]], "relaxed_in": "r²SCAN", "starting_structure": "a calculated one from the Open Quantum Materials Database"}, "values": {"sites": {"Ba1": {"Vzz_1e21_V_per_m2": -3.19, "asymmetry": 0.0, "isotope": "137Ba", "quadrupole_coupling_size_MHz": 18.2, "highest_NQR_line_MHz": 9.11}, "Ba2": {"Vzz_1e21_V_per_m2": -3.16, "asymmetry": 0.0, "isotope": "137Ba", "quadrupole_coupling_size_MHz": 18.0, "highest_NQR_line_MHz": 9.02}, "Sr": {"Vzz_1e21_V_per_m2": 1.27, "asymmetry": 0.0, "isotope": "87Sr", "quadrupole_coupling_size_MHz": 9.39, "highest_NQR_line_MHz": 1.56}, "Al1": {"Vzz_1e21_V_per_m2": -0.75, "asymmetry": 0.0, "Vzz_axis": "along c", "isotope": "27Al", "quadrupole_coupling_size_MHz": 2.67, "highest_NQR_line_MHz": 0.8}, "Al2": {"Vzz_1e21_V_per_m2": -1.21, "asymmetry": 0.13, "Vzz_axis": "along c", "isotope": "27Al", "quadrupole_coupling_size_MHz": 4.28, "highest_NQR_line_MHz": 1.28}, "Sn": {"Vzz_1e21_V_per_m2": 8.59, "asymmetry": 0.0}}}, "ground_state": {"method": "r²SCAN", "program": "dft", "energy_above_hull_meV_per_atom": 16, "magnetic_order": "none"}, "notes_on_the_results": {"notes": ["By Löwdin's projections, Al1's p orbital along the axis of Vzz holds 0.79 electrons, and the two across it 0.75 each on average; Al2's p orbital along the axis of Vzz holds 0.78 electrons, and the two across it 0.71 each on average. These counts move charge from anions to cations, so they compare only between sites with like neighbours, and to about 0.03 electron. In our tests an imbalance of under 0.2 electron followed the gradient poorly.", "At Ba1, Ba2, Sr and Sn, a coarser mesh of k-points may change the gradient by up to a quarter, or by 0.04 × 10²¹ V/m² where it is small."]}, "run_times": {"this_property": ["r²SCAN single point with electric field gradients (11 atoms, 726 k-points): 11 s on 16 vCPUs (AMD EPYC).", "r²SCAN single point with electric field gradients (11 atoms, 405 k-points): 20 s on 4 vCPUs (AMD EPYC).", "r²SCAN single point (11 atoms, 405 k-points): 32 s on 4 vCPUs (AMD EPYC).", "Together these used 6.4 vCPU-minutes."]}}